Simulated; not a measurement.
{"formula": "C6H6CrN4S2", "space_group": "P2_12_12_1", "property": "Bader charges", "method": {"name": "r²SCAN+rVV10, with Bader's analysis of the density", "program": "our DFT code", "known_error": "In our tests on over 100 crystals, our DFT code's and VASP's mean charges of an element differed by 0.01 e in the median, and by about 0.3 e at most, in perchlorates, where our DFT code's match a calculation with all the electrons."}, "notes": ["Sites are numbered by element in the order of the structure's list, and are given only where an element's atoms differ by 0.05 e or more.", "A Bader charge is not an oxidation state: in a salt it's usually smaller, and in an alloy it also counts how the atoms share the space.", "Our own script averages the atoms' charges, and gives any maximum of the density on a bond between two like atoms of a non-metal or metalloid to those atoms.", "The remaining notes are on the crystal's structure and ground state.", "Without a U, the gap in r²SCAN+rVV10 of a compound with moments on an open d shell can be several times too narrow.", "r²SCAN+rVV10 can choose the wrong magnetic order, or give one to a crystal that really has none."], "structure": {"cell": {"a": 8.84, "b": 8.933, "c": 12.317}, "sites": [["Cr", "4a", 0.0959, 0.1535, 0.125], ["C", "4a", 0.0506, 0.3314, 0.366], ["C", "4a", 0.0683, 0.5688, 0.8793], ["C", "4a", 0.077, 0.9965, 0.6225], ["C", "4a", 0.2024, 0.3679, 0.6328], ["C", "4a", 0.2305, 0.7958, 0.3823], ["C", "4a", 0.2388, 0.4824, 0.126], ["N", "4a", 0.0022, 0.952, 0.129], ["N", "4a", 0.1066, 0.7492, 0.3738], ["N", "4a", 0.1933, 0.3617, 0.1223], ["N", "4a", 0.1949, 0.9421, 0.6246], ["H", "4a", 0.0716, 0.6474, 0.9472], ["H", "4a", 0.0856, 0.6305, 0.8037], ["H", "4a", 0.0864, 0.3719, 0.6634], ["H", "4a", 0.1579, 0.4856, 0.8891], ["H", "4a", 0.2018, 0.315, 0.5526], ["H", "4a", 0.2267, 0.6978, 0.1876], ["S", "4a", 0.0973, 0.1469, 0.8962], ["S", "4a", 0.1242, 0.1657, 0.3592]], "relaxed_in": "r²SCAN+rVV10", "starting_structure": "a measured one from the Crystallography Open Database"}, "values": {"mean_charges_e": {"Cr": 1.55, "C": 0.52, "N": -1.43, "H": 0.12, "S": 0.19}, "charges_of_unlike_sites_e": {"C1": 0.5, "C2": 0.06, "C3": 1.0, "C4": 0.05, "C5": 0.51, "C6": 0.99, "N1": -1.46, "N2": -1.46, "N3": -1.4, "N4": -1.41}, "mean_basin_volumes_Å3": {"Cr": 10.5, "C": 10.2, "N": 19.0, "H": 6.0, "S": 29.4}}, "ground_state": {"method": "r²SCAN+rVV10", "program": "our DFT code", "energy_above_hull_meV_per_atom": 267, "magnetic_order": "antiferromagnetic"}, "notes_on_the_results": {"notes": ["The remaining notes are on the crystal's structure and ground state.", "Its volume ends 8% smaller than in the measured structure from which it began. The calculation leaves out thermal and zero-point expansion."]}, "run_times": {"this_property": ["Our DFT code, r²SCAN+rVV10 single point with Bader charges (76 atoms, 36 k-points, spin-polarised): 3.7 min on 16 vCPUs (AMD EPYC)."]}}